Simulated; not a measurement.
{"formula": "Fe2CoSn", "space_group": "F-43m", "property": "Bader charges", "method": {"name": "r²SCAN, with Bader's analysis of the density", "program": "our DFT code", "known_error": "In our tests on over 100 crystals, our DFT code's and VASP's mean charges of an element differed by 0.01 e in the median, and by about 0.3 e at most, in perchlorates, where our DFT code's match a calculation with all the electrons."}, "notes": ["Sites are numbered by element in the order of the structure's list, and are given only where an element's atoms differ by 0.05 e or more.", "A Bader charge is not an oxidation state: in a salt it's usually smaller, and in an alloy it also counts how the atoms share the space.", "Our own script averages the atoms' charges, and gives any maximum of the density on a bond between two like atoms of a non-metal or metalloid to those atoms.", "Electrons between the atoms, as in an electride, count as an atom's unless the density has a maximum there.", "The values leave out spin–orbit coupling.", "The remaining notes are on the crystal's structure and ground state.", "r²SCAN puts the magnetic metals Cr, Fe and Co too low in energy beside many of their compounds, so one that has been made can seem unstable, most of all where that element is among its competing phases. r²SCAN puts grey tin, the reference for Sn, about 0.1 eV per atom too far below white tin, the metal (against the real difference in Mehl et al., arXiv:2010.07168). So a metal's formation energy can be about 0.1 eV too high for each Sn atom, as our fit to measured intermetallics also finds, with a wide scatter. That changes its energy above the hull only where elemental Sn is a competing phase.", "r²SCAN can give a metal moments that are too large, or that the real one lacks, and can choose the wrong order."], "values": {"mean_charges_e": {"Fe": 0.09, "Co": -0.31, "Sn": 0.12}, "charges_of_unlike_sites_e": {"Fe1": -0.06, "Fe2": 0.25}, "mean_basin_volumes_Å3": {"Fe": 12.0, "Co": 12.7, "Sn": 16.5}}, "structure": {"cell": {"a": 5.972}, "sites": [["Fe", "4a", 0, 0, 0], ["Fe", "4c", 0.25, 0.25, 0.25], ["Co", "4b", 0.5, 0.5, 0.5], ["Sn", "4d", 0.75, 0.75, 0.75]], "relaxed_in": "r²SCAN", "starting_structure": "a calculated one from the Open Quantum Materials Database"}, "ground_state": {"method": "r²SCAN", "program": "our DFT code", "energy_above_hull_meV_per_atom": 194, "magnetic_order": "ferromagnetic"}, "run_times": {"this_property": ["Our DFT code, r²SCAN single point with Bader charges (4 atoms, 16×16×16 k-mesh, spin-polarised): 56 s on 4 vCPUs (AMD EPYC)."]}}